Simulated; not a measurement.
{"formula": "Ti3Cu2Zn3", "space_group": "Immm", "property": "magnetic ground state among collinear orders", "method": {"name": "r²SCAN", "program": "dft", "known_error": "On metals with no moment on V to Ni or in an f shell in our tests, it told rightly whether a magnet has a net moment or is an antiferromagnet in 4 of 7, gave moments to 7 of 18 that have no magnetic order, and made weak magnets' moments several times too large. Its competing phases and elements may have used any of our builds. Put on one zero, their energies agreed within 0.13 meV per atom in nine of ten, but about one magnetic run in fifty ended in another state."}, "notes": ["The moments are spins alone, and a site's is that within a sphere whose radius is about 0.4 of its atom's shortest bond.", "A label such as Ti1 counts that element's sites, in the structure's order.", "r²SCAN can give a metal moments that are too large, or that the real one lacks, and can choose the wrong order."], "caution": "Some of these results are doubtful; see the notes after them.", "values": {"magnetic_order": "antiferromagnetic", "kind_of_order_is_decided_in_this_method": true, "net_moment_μB_per_formula_unit": 0.0, "site_moments_μB": {"Ti1": [0.85, -0.85], "Ti2": [0.49, -0.49]}, "list_of_orders": [{"order": "the ground state's order (spins opposed in none of the Ti1–Ti2 pairs at 2.79 Å, none of the Ti2–Ti2 pairs at 3.90 Å, all of the Ti1–Ti1 pairs at 3.92 Å, all of the Ti2–Ti2 pairs at 3.92 Å, none of the Ti1–Ti1 pairs at 4.00 Å and half of the Ti2–Ti2 pairs at 4.39 Å)", "energy_meV_per_magnetic_atom": -8.9}, {"order": "spins opposed in none of the Ti1–Ti2 pairs at 2.79 Å, none of the Ti2–Ti2 pairs at 3.90 Å, none of the Ti1–Ti1 pairs at 3.92 Å, none of the Ti2–Ti2 pairs at 3.92 Å, none of the Ti1–Ti1 pairs at 4.00 Å and all of the Ti2–Ti2 pairs at 4.39 Å", "energy_meV_per_magnetic_atom": -2.3}, {"order": "parallel spins", "energy_meV_per_magnetic_atom": 0}]}, "structure": {"cell": {"a": 3.908, "b": 4.016, "c": 14.586}, "sites": [["Ti", "2a", 0, 0, 0], ["Ti", "4j", 0.5, 0, 0.3661], ["Cu", "4i", 0, 0, 0.2471], ["Zn", "2c", 0.5, 0.5, 0], ["Zn", "4j", 0.5, 0, 0.1385]], "relaxed_in": "r²SCAN", "starting_structure": "a calculated one from the Alexandria database"}, "ground_state": {"method": "r²SCAN", "program": "dft", "energy_above_hull_meV_per_atom": 34}, "notes_on_the_results": {"notes": ["By their coarse meshes of k-points, the list's energies can be several meV off.", "Spins are parallel out to 2.80 Å, and opposed in all of the Ti1–Ti1 pairs at 3.91 Å and in 2/3 of the Ti2–Ti2 pairs at 3.91 Å.", "This is the lowest state found from 12 collinear starts. The list's distances and energies, per Ti, are from rougher runs with fewer k-points, on the structure relaxed from parallel spins. With the two compared states relaxed and with the full k-points, this state lies 9.7 meV per Ti below parallel spins. The list leaves out further states, from +18.2 up."]}}